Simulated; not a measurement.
{"formula": "SrB2O4", "space_group": "Cccm", "property": "band gap", "method": {"name": "HSE06, without phonons or spin–orbit coupling, but for the values that name the coupling", "program": "dft"}, "structure": {"cell": {"a": 4.044, "b": 8.597, "c": 8.648}, "sites": [["Sr", "4a", 0, 0, 0.25], ["B", "8l", 0.0001, 0.2548, 0], ["O", "8k", 0.25, 0.25, 0.1256], ["O", "8l", 0.2453, 0.8763, 0]], "relaxed_in": "r²SCAN", "starting_structure": "a calculated one from the Alexandria database"}, "values": {"band_gap_eV": 6.82, "gap_type": "direct", "valence_top_at": "Γ", "conduction_bottom_at": "Γ", "least_direct_gap_eV": 6.82, "band_gap_with_spin_orbit_eV": 6.82}, "ground_state": {"method": "r²SCAN", "program": "dft", "energy_above_hull_meV_per_atom": 97, "band_gap_eV": 5.59, "magnetic_order": "none"}, "notes_on_the_results": {"notes": ["Spin–orbit coupling doesn't change the gap in r²SCAN on this structure, and so is taken not to change HSE06's.", "The remaining notes are on the crystal's structure and ground state.", "The crystal lies 97 meV per atom above another structure of this formula, one built by analogy with a form of SrB₂S₄, in space group P2_1/c.", "Another structure of this formula, a measured one (COD 2004652) in space group Pbcn, lies 89 meV per atom below the crystal."], "on_the_method": {"known_error": "In our tests on 19 crystals other than halides to which it gave over 6 eV, HSE06 missed the measured gap, mostly an edge of absorption, by 0.65 eV on average, and was usually too narrow."}}, "run_times": {"this_property": ["HSE06 single point with band energies (14 atoms, 75 k-points, bands at 5 k-points): 7 s on 16 vCPUs (AMD EPYC).", "r²SCAN+SOC single point with band energies (14 atoms, 81 k-points, with a search for the band edges over many further k-points): 11 s on 16 vCPUs (Intel Xeon).", "Together these used 4.8 vCPU-minutes.", "Of these, the runs added for a study of the band edges with spin–orbit coupling (methods run: r²SCAN+SOC) used 2.9 vCPU-minutes.", "A calculation may also rest on runs that weren't added for it."]}}